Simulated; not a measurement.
{"formula": "VCrCoSi", "space_group": "F-43m", "property": "relaxed structure and formation energy", "method": {"name": "r²SCAN", "program": "dft", "known_error": "On alloys and other crystals with few anions or none in our tests, it missed measured formation enthalpies by 0.05 eV per atom and volumes by 1.5% on average. Its competing phases and elements may have used any of our builds. Put on one zero, their energies agreed within 0.13 meV per atom in nine of ten, but about one magnetic run in fifty ended in another state."}, "notes": ["A learned potential took the relaxation's first steps, and DFT finished it. No distortion of lower symmetry was looked for, except any that an order of spins or orbitals brings, so the crystal may be unstable against one.", "The hull is built from a list of measured and predicted phases of these elements, in the same method. Most of those were relaxed by a learned potential and then loosely by DFT, which in a few left the potential's cell as it was.", "In our tests the cohesive energies of 22 transition metals missed by 0.4 eV per atom on average, and a compound carries its elements' errors in proportion.", "Our list of phases has no other structure of this formula, so none was compared.", "r²SCAN puts the magnetic metals Cr, Fe and Co too low in energy beside many of their compounds, so one that has been made can seem unstable, most of all where that element is among its competing phases. In our tests, the formation energies of CoSb, Co₂P, Zr₂Co, HfCo₂, FeGe, FeSi and Cr₃Si lay about 0.1 to 0.2 eV per atom above measured ones, but those of Pt's alloys with Cr or Fe (CrPt₃, FePt, FePt₃ and Fe₃Pt) lay about as far below."], "caution": "Some of these results are doubtful; see the notes after them.", "structure": {"cell": {"a": 5.644}, "sites": [["V", "4a", 0, 0, 0], ["Cr", "4c", 0.25, 0.25, 0.25], ["Co", "4d", 0.75, 0.75, 0.75], ["Si", "4b", 0.5, 0.5, 0.5]], "relaxed_in": "r²SCAN", "before_relaxation": {"source": "a calculated one from the Open Quantum Materials Database", "space_group": "F-43m", "cell": {"a": 5.675}, "sites": [["V", "4a", 0, 0, 0], ["Cr", "4c", 0.25, 0.25, 0.25], ["Co", "4d", 0.75, 0.75, 0.75], ["Si", "4b", 0.5, 0.5, 0.5]]}}, "values": {"formation_energy_eV_per_atom": -0.318, "energy_above_hull_meV_per_atom": 88, "cohesive_energy_eV_per_atom": 4.71, "band_gap_eV": 0.0, "states_at_fermi_level_per_eV_per_atom": 0.03, "unenhanced_sommerfeld_coefficient_mJ_per_K2_per_mol_of_atoms": 0.06, "density_g_per_cm3": 7.02, "volume_Å3_per_atom": 11.23, "magnetic_order": "none", "dimensions_of_bonding": 3, "is_polar": false, "nearest_neighbours_Å": {"Cr–Si": 2.44, "V–Co": 2.44, "V–Cr": 2.44}, "neighbours": {"V": "4 Cr at 2.44 Å, 4 Co at 2.44 Å and 6 Si at 2.82 Å", "Cr": "4 Si at 2.44 Å, 4 V at 2.44 Å and 6 Co at 2.82 Å", "Co": "4 V at 2.44 Å, 4 Si at 2.44 Å and 6 Cr at 2.82 Å", "Si": "4 Cr at 2.44 Å, 4 Co at 2.44 Å and 6 V at 2.82 Å"}, "shortest_distances_of_other_pairs_Å": {"V–V": 3.99, "Cr–Cr": 3.99, "Co–Co": 3.99, "Si–Si": 3.99}, "lowest_mixture_of_other_formulas": [{"formula": "VCoSi", "space_group": "Pnma", "share_of_atoms": 0.75, "formation_energy_eV_per_atom": -0.542, "structure_is_from": "the Materials Project"}, {"formula": "Cr", "share_of_atoms": 0.25}], "energy_above_that_mixture_meV_per_atom": 88}, "notes_on_the_results": {"notes": ["The states at the Fermi level are averaged over about 0.1 eV. Its bands overlap so little that this average may be what gives it most of them, so they and the Sommerfeld coefficient are only rough.", "The formation energy is relative to bcc V, antiferromagnetic bcc Cr, ferromagnetic fcc Co (lower in r²SCAN than its usual form) and diamond Si.", "No lower state came from starting with parallel or opposed spins.", "Any gap is under 0.05 eV, as the valence and conduction bands touch or nearly do.", "Its bands, in r²SCAN, touch or overlap only slightly, and that functional can close a real gap."]}, "run_times": {"relaxation_and_ground_state": ["The learned potential PET-OMat, first guess at the structure, which DFT may not use (4 atoms): 6 s on 4 vCPUs (AMD EPYC).", "r²SCAN single point, 13 runs: from 4 s (4 atoms, 1,024 k-points, light settings) to 34 s (8 atoms, 512 k-points, spin-polarised, light settings) on 4 vCPUs (AMD EPYC), summing to 3.9 min.", "r²SCAN relaxation, 4 runs (4 atoms): from 8 s (9×9×9 k-mesh, 5 steps) to 13 s (9×9×9 k-mesh, spin-polarised, 6 steps) on 4 vCPUs (AMD EPYC), summing to 45 s.", "r²SCAN relaxation, 2 runs (8 atoms, 392 k-points, spin-polarised): 21 s (7 steps) and 21 s (8 steps) on 16 vCPUs (AMD EPYC).", "r²SCAN single point (4 atoms, 1,024 k-points, spin-polarised, light settings): 29 s on 4 vCPUs (AMD EPYC).", "r²SCAN single point with band energies, 3 runs (4 atoms, 1,024 k-points): from 4 s (bands at 5 k-points) to 12 s (bands at 516 k-points) on 4 vCPUs (AMD EPYC), summing to 24 s.", "Together these used 34 vCPU-minutes."]}}